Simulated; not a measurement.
{"material": "amorphous Si₆₁H₃₄C₅ at 2.059 g/cm³", "nominal_atomic_percent": {"C": 5.0, "H": 34.0, "Si": 61.0}, "how_its_cells_were_made": "Learned potentials (NEPs) cooled 6 melts of about 130 atoms (starting temperature 2200 to 2400 K) at 4.8 to 21 K/ps, at the stated density. Of several coolings of each, the amorphous one of lowest energy was annealed by the learned potential PET-MAD. The amorphous ones were 6 from NEP89. VASP, in r²SCAN+rVV10 without spin, then relaxed each glass's atoms at 0 K. Springs hindered gas molecules from forming while it was hot. The density is an input. So fast a quench leaves far more dangling bonds than a real film has, and the composition may really crystallise or unmix.", "caution": "Some of these results are doubtful; see the notes after them.", "remarks": ["Some of these results are doubtful; see the notes after them."], "cell": "Number 1 of 6. One cell's values scatter about the glass's.", "atoms_in_the_cell": {"C": 7, "H": 44, "Si": 79}, "structure": {"method": "A learned potential's quench, last relaxed in r²SCAN+rVV10 by our DFT code.", "cubic_cell_side_angstrom": 12.37, "positions_angstrom": {"C": [[1.16, 3.15, 11.62], [10.5, 10.42, 10.5], [4.08, 1.18, 11.41], [1.31, 9.54, 10.32], [4.77, 9.69, 10.44], [9.26, 10.77, 9.72], [2.24, 6.42, 10.74]], "H": [[3.25, 1.7, 11.87], [10.33, 11.95, 12.28], [11.19, 11.26, 10.56], [0.88, 2.9, 0.27], [6.42, 8.33, 0.79], [3.42, 3.52, 1.1], [8.67, 11.53, 10.23], [4.41, 8.83, 10.99], [0.97, 8.76, 9.64], [4.97, 1.37, 12.02], [2.27, 4.38, 9.37], [4.42, 9.63, 9.41], [2.38, 9.43, 10.48], [2.45, 7.28, 11.37], [10.27, 10.1, 11.52], [3.86, 0.11, 11.45], [2.43, 6.68, 9.71], [11.13, 1.13, 10.62], [4.72, 6.99, 10.24], [9.51, 11.15, 8.72], [0.79, 9.43, 11.26], [7.84, 12.14, 1.03], [0.23, 12.29, 11.84], [1.2, 6.13, 10.85], [7.14, 1.98, 12.34], [2.97, 10.49, 8.05], [1.3, 5.78, 0.79], [10.99, 4.22, 0.38], [8.6, 9.9, 9.57], [2.18, 3.52, 11.59], [11.38, 1.69, 0.45], [1.11, 10.52, 9.9], [4.4, 10.61, 10.89], [0.49, 3.93, 11.26], [5.86, 9.69, 10.44], [1.06, 2.27, 10.99], [2.79, 9.2, 0.18], [2.88, 5.59, 11.04], [0.79, 7.63, 0.09], [11.78, 9.45, 8.32], [11.05, 9.61, 10.02], [6.63, 11.78, 11.37], [2.27, 11.08, 12.22], [6.21, 11.56, 9.55]], "Si": [[1.57, 2.36, 5.16], [8.02, 4.33, 3.42], [7.92, 8.76, 4.15], [8.45, 5.23, 7.35], [0.35, 10.57, 2.36], [5.76, 8.56, 6.96], [3.68, 9.0, 1.35], [10.78, 1.46, 9.21], [2.68, 4.23, 6.15], [9.01, 9.72, 5.98], [7.05, 5.02, 5.53], [2.99, 6.41, 5.31], [1.07, 2.64, 2.97], [4.66, 4.3, 3.77], [11.65, 4.1, 3.33], [11.27, 8.7, 2.27], [3.09, 0.84, 5.93], [8.97, 7.63, 7.41], [7.12, 7.6, 8.8], [5.23, 6.12, 9.13], [8.33, 1.64, 9.36], [5.24, 1.64, 5.45], [6.51, 7.23, 5.13], [11.22, 9.87, 5.37], [1.88, 7.77, 7.02], [9.75, 2.75, 3.69], [9.9, 1.86, 5.85], [2.16, 6.04, 1.96], [6.28, 0.53, 8.91], [8.49, 2.02, 11.69], [12.28, 10.47, 7.36], [11.64, 3.58, 8.71], [6.92, 11.22, 0.33], [4.76, 6.63, 3.73], [6.42, 10.4, 3.62], [10.6, 7.33, 10.83], [2.12, 10.05, 6.89], [10.87, 7.02, 8.55], [2.85, 3.92, 2.43], [11.62, 7.7, 4.41], [4.35, 1.76, 9.64], [2.38, 1.44, 8.16], [6.18, 3.55, 2.21], [7.75, 12.31, 3.65], [7.55, 3.88, 9.14], [5.92, 1.41, 3.21], [5.05, 3.83, 6.03], [1.13, 11.75, 0.51], [1.56, 3.85, 8.19], [0.11, 0.34, 7.97], [4.02, 0.13, 2.76], [3.14, 10.97, 4.98], [5.11, 10.76, 1.69], [8.87, 5.99, 1.94], [9.81, 0.57, 2.79], [0.35, 6.09, 7.38], [8.48, 12.21, 5.89], [1.48, 7.4, 3.79], [5.37, 3.97, 10.09], [5.34, 10.54, 5.72], [7.69, 9.03, 0.38], [8.79, 4.22, 11.07], [4.0, 7.13, 7.4], [11.77, 7.35, 0.49], [10.67, 5.13, 10.13], [7.71, 5.8, 12.29], [12.09, 1.06, 5.76], [11.04, 5.31, 1.4], [5.59, 4.89, 0.21], [2.1, 0.94, 1.87], [11.54, 5.44, 5.37], [9.0, 8.34, 2.18], [4.31, 6.75, 1.42], [10.13, 0.9, 0.54], [11.59, 11.82, 4.01], [6.34, 0.06, 6.68], [8.22, 7.66, 10.96], [2.31, 9.53, 3.23], [10.3, 3.97, 6.83]]}}, "density": {"method": "It's an input.", "g_per_cm3": 2.06}, "pressure": {"method": "The static pressure at that density, in r²SCAN+rVV10 by our DFT code.", "known_error": "It was within 1.5 GPa of VASP's in 19 films. It depends on the quench, and isn't a prediction of a deposited film's stress.", "gpa": 2.0}, "thermal_conductivity": {"method": "Calculated by the harmonic theory of Allen and Feldman, in r²SCAN+rVV10 without spin, by our plane-wave PAW DFT code. That relaxed the cell's atoms again at its volume, to 0.003 eV/Å, and found its force constants by perturbation theory, at 500 eV and the k-point (¼, ¼, ¼). They were interpolated to 4×4×4 wavevectors. The long-ranged forces of the Born charges are left out in this cell, where the filled and empty levels at that k-point, which may be a defect's, lie within 0.5 eV, and the levels there are smeared by 0.05 eV. A mode's diffusivity sums its couplings to the others by the heat flux, and we gave that sum's delta function a Gaussian's standard deviation of 1.1 meV, which is four spacings of the lower half of the modes. The modes have Bose–Einstein statistics, and the structure is frozen at every temperature. Anharmonicity, the long free paths of sound waves, any electrons' heat and a film's interfaces are left out.", "known_error": "It failed its check, and can read far too low. For 17 films of silicon nitride, silicon and carbon at room temperature, it gave a median 0.7 of the measured value, and 0.4 to 1.0 for eight in ten. It told them apart no better than one constant does. Hydrogenated silicon came out at a third of the measured value, and a bulk diamond-like carbon at under a tenth. Three carbon films read 0.8 to 1.5 at room temperature, and 0.4 to 0.9 at 100 K.", "at_300_k_w_per_m_k": 0.55, "along_x_y_and_z_at_300_k_w_per_m_k": [0.574, 0.611, 0.464], "by_temperature_w_per_m_k": {"100 K": 0.354, "150 K": 0.448, "200 K": 0.5, "250 K": 0.531, "300 K": 0.55, "400 K": 0.571, "500 K": 0.582, "600 K": 0.588}}, "notes_on_the_results": {"caution": ["Some or all of this glass's cells have partly unmixed, into domains about as wide as a cell. So the values can depend on the cell's size, and needn't be a uniform glass's."], "remarks": ["The cells together hold free molecules, which a real film might lose: 6 C2H6, 21 CH4."]}, "run_times": ["r²SCAN+rVV10 relaxation, perturbation theory and Allen–Feldman sums in our DFT code (130 atoms): 1,690 s on 16 vCPUs (AMD EPYC)."]}